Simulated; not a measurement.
{"formula": "Cs2Cu3PuCl12", "space_group": "C2/m", "property": "Bader charges", "method": {"name": "r²SCAN+U+rVV10 (U = 3 eV on Cu), with Bader's analysis of the density", "program": "our DFT code", "known_error": "In our tests on over 100 crystals, our DFT code's and VASP's mean charges of an element differed by 0.01 e in the median, and by about 0.3 e at most, in perchlorates, where our DFT code's match a calculation with all the electrons."}, "notes": ["Sites are numbered by element in the order of the structure's list, and are given only where an element's atoms differ by 0.05 e or more.", "A Bader charge is not an oxidation state: in a salt it's usually smaller, and in an alloy it also counts how the atoms share the space.", "Our own script averages the atoms' charges, and gives any maximum of the density on a bond between two like atoms of a non-metal or metalloid to those atoms.", "The values leave out spin–orbit coupling.", "The remaining notes are on the crystal's structure and ground state.", "A partly filled 5f shell has several states in r²SCAN, and a calculation can end in one that is up to 0.1 eV per atom above the lowest, with another gap and another ranking of the magnetic orders. An order of the 5f electrons can distort a crystal far more here than it really does: in our tests it strained a cubic one by 3.5%.", "r²SCAN puts the filled 5f levels of plutonium too high and the empty ones too low, so the real gap may be much wider than r²SCAN's, as it was by 1.5 to 2 eV in our tests of three dioxides.", "With spin–orbit coupling a gap in r²SCAN+U+rVV10 is usually too narrow, so it needn't be nearer the real one than the gap without.", "r²SCAN+U+rVV10 can choose the wrong magnetic order, or give one to a crystal that really has none."], "caution": "The crystal's structure or ground state is in some doubt; see the notes after the results.", "structure": {"cell": {"a": 14.744, "b": 8.458, "c": 9.694, "beta": 120.25}, "sites": [["Cs", "4i", 0.3764, 0, 0.6844], ["Cu", "2a", 0, 0, 0], ["Cu", "4e", 0.25, 0.25, 0], ["Pu", "2c", 0, 0, 0.5], ["Cl", "4i", 0.0937, 0, 0.3322], ["Cl", "4i", 0.3173, 0, 0.0552], ["Cl", "8j", 0.1107, 0.2009, 0.0313], ["Cl", "8j", 0.1377, 0.2173, 0.6628]], "relaxed_in": "r²SCAN+U+rVV10 (U = 3 eV on Cu)", "starting_structure": "a calculated one from the Alexandria database"}, "values": {"mean_charges_e": {"Cs": 0.92, "Cu": 1.01, "Pu": 2.26, "Cl": -0.59}, "charges_of_unlike_sites_e": {"Cl1": -0.66, "Cl2": -0.52, "Cl3": -0.53, "Cl4": -0.66}, "mean_basin_volumes_Å3": {"Cs": 43.6, "Cu": 10.9, "Pu": 18.1, "Cl": 30.7}}, "ground_state": {"method": "r²SCAN+U+rVV10", "program": "our DFT code", "energy_above_hull_meV_per_atom": 85, "magnetic_order": "ferrimagnetic"}, "notes_on_the_results": {"notes": ["The basins leave out 3% of the cell, where the density is under 0.001 electrons per bohr³.", "The remaining notes are on the crystal's structure and ground state.", "The crystal's relaxation began in space group R-3m with 18 atoms in the primitive cell, and didn't keep that symmetry.", "The ground state's moments on plutonium are the spins alone, without the orbital moments that spin–orbit coupling brings. The real moments on plutonium, and their order, may be quite different, or they may vanish."]}, "run_times": {"this_property": ["Our DFT code, r²SCAN+U+rVV10 single point with Bader charges (18 atoms, 180 k-points, spin-polarised): 12 min on 16 vCPUs (Intel Xeon)."]}}